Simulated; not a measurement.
{"series": "Wet etching of SiH(CH₃)₂–H, with 3 further water molecules", "what_changes": "the etchant", "about": "These values are gathered from the members' own records, and the series may have further members that aren't given here. A pair of members is compared in the methods that have both. The methods disagree on it if two put it in opposite orders, each by more than any stated margin, and it's otherwise too close to tell if one is within that margin. Signs are counted likewise. A percentage is null where the mean size is within the margin. Agreement between methods doesn't show that they're right.", "quantities": [{"quantity": "the free-energy barrier at 25 °C, in kJ/mol, as the largest rise from the separate reactants, their complex or an intermediate", "methods_and_checks": ["Each cluster is a free molecule, whose name gives the bond that breaks after a dash, or as atoms 1 and 2 of its SMILES, and one step's rate isn't a film's etch rate. The functionals' values are def2-TZVPD single points by PySCF 2.15.1, in SMD water unless another continuum is named, on B3LYP-D4's structures, which a learned potential proposed, and with B3LYP-D4's vibrations. Any CCSD(T) is Psi4 1.11's DLPNO, with MP2's correction to the basis limit and ωB97M-V's solvation. The separate reactants are the cluster alone, and the etchant with its waters, each at 1 mol/L but for water, which is pure. Every method's barrier is along the path whose top is the lowest found by ωB97M-V, though it may start from a minimum beside that path, and every method's highest free energy is on that same path, which needn't be the lowest by the other methods. These calculations missed their check against measurements. ωB97M-V's barriers are 13 kJ/mol (17%) off on average for molecules in water, and order 49 of 53 clearly different pairs rightly, but its differences are about as far off as the measured ones are large. Against films' etch rates it's 27 kJ/mol (30%) off for Si, Ge and their compounds, and 44 (54%) too low for metals' oxides. It orders only 24 of 35 clear pairs of films rightly, and wrongly makes nitride faster than silica in dilute HF, and Ge slower than Si in H₂O₂.", {"for": ["OH⁻"], "about": "Water's own path also runs in such a bath, so a barrier above water's doesn't mean that this etchant slows the step."}, {"for": ["H₂O₂, as an oxidant", "HO₂⁻, as an oxidant", "peracetic acid, as an oxidant"], "about": "In our oxidations by peroxides, ωB97M-V is on average 14 kJ/mol (about 12% of the barrier) above CCSD(T) at 100 highest saddles whose O–O is over 1.7 Å, by up to 49, but on average level with it at 292 shorter ones. So a barrier with a long O–O is probably too high, and its choice between two mechanisms with unlike O–O lengths is unreliable."}, {"for": ["H₂O₂, as an oxidant", "HO₂⁻, as an oxidant", "peracetic acid, as an oxidant"], "about": "The products' complex is the lowest oxidised form that was found, which may lie further steps beyond the last saddle."}], "members": [{"member": "water", "note": "Direct.", "ωB97M-V": 149.4, "PBE0-D3(BJ)": 139.3, "r²SCAN-D4": 129.5, "LC-ωPBE-D3(BJ)": 147.3, "CCSD(T)": 164.2, "ωB97M-V in C-PCM": 157.6}, {"member": "OH⁻", "note": "Associative.", "ωB97M-V": 75.6, "PBE0-D3(BJ)": 77.0, "r²SCAN-D4": 72.4, "LC-ωPBE-D3(BJ)": 83.2, "CCSD(T)": 83.6, "ωB97M-V in C-PCM": 76.6}, {"member": "HF", "note": "Direct.", "ωB97M-V": 107.1, "PBE0-D3(BJ)": 104.7, "r²SCAN-D4": 95.6, "LC-ωPBE-D3(BJ)": 108.2, "CCSD(T)": 120.7, "ωB97M-V in C-PCM": 116.2}, {"member": "F⁻", "note": "Associative. Its record lists a doubt.", "ωB97M-V": 100.9, "PBE0-D3(BJ)": 98.8, "r²SCAN-D4": 86.6, "LC-ωPBE-D3(BJ)": 111.8, "CCSD(T)": 111.5, "ωB97M-V in C-PCM": 97.2}, {"member": "HF₂⁻", "note": "Direct.", "ωB97M-V": 93.5, "PBE0-D3(BJ)": 95.6, "r²SCAN-D4": 83.9, "LC-ωPBE-D3(BJ)": 98.8, "CCSD(T)": 103.7, "ωB97M-V in C-PCM": 99.6}, {"member": "H₂O₂, as an oxidant", "note": "Oxidation in one step. Its record lists a doubt.", "ωB97M-V": 147.8, "PBE0-D3(BJ)": 139.7, "LC-ωPBE-D3(BJ)": 166.1, "CCSD(T)": 152.3, "ωB97M-V in C-PCM": 151.3}, {"member": "HO₂⁻, as an oxidant", "note": "Oxidation in one step.", "ωB97M-V": 104.0, "PBE0-D3(BJ)": 91.0, "r²SCAN-D4": 61.3, "LC-ωPBE-D3(BJ)": 127.9, "CCSD(T)": 90.6, "ωB97M-V in C-PCM": 96.9}, {"member": "peracetic acid, as an oxidant", "note": "Oxidation in one step. Its record lists a doubt.", "ωB97M-V": 136.7, "PBE0-D3(BJ)": 106.9, "r²SCAN-D4": 72.8, "LC-ωPBE-D3(BJ)": 156.3, "ωB97M-V in C-PCM": 144.1}]}, {"quantity": "the path's highest free energy above the separate reactants at 25 °C, in kJ/mol", "methods_and_checks": ["Each cluster is a free molecule, whose name gives the bond that breaks after a dash, or as atoms 1 and 2 of its SMILES, and one step's rate isn't a film's etch rate. The functionals' values are def2-TZVPD single points by PySCF 2.15.1, in SMD water unless another continuum is named, on B3LYP-D4's structures, which a learned potential proposed, and with B3LYP-D4's vibrations. Any CCSD(T) is Psi4 1.11's DLPNO, with MP2's correction to the basis limit and ωB97M-V's solvation. The separate reactants are the cluster alone, and the etchant with its waters, each at 1 mol/L but for water, which is pure. Every method's barrier is along the path whose top is the lowest found by ωB97M-V, though it may start from a minimum beside that path, and every method's highest free energy is on that same path, which needn't be the lowest by the other methods. These calculations missed their check against measurements. ωB97M-V's barriers are 13 kJ/mol (17%) off on average for molecules in water, and order 49 of 53 clearly different pairs rightly, but its differences are about as far off as the measured ones are large. Against films' etch rates it's 27 kJ/mol (30%) off for Si, Ge and their compounds, and 44 (54%) too low for metals' oxides. It orders only 24 of 35 clear pairs of films rightly, and wrongly makes nitride faster than silica in dilute HF, and Ge slower than Si in H₂O₂.", {"for": ["OH⁻"], "about": "Water's own path also runs in such a bath, so a barrier above water's doesn't mean that this etchant slows the step."}, {"for": ["H₂O₂, as an oxidant", "HO₂⁻, as an oxidant", "peracetic acid, as an oxidant"], "about": "In our oxidations by peroxides, ωB97M-V is on average 14 kJ/mol (about 12% of the barrier) above CCSD(T) at 100 highest saddles whose O–O is over 1.7 Å, by up to 49, but on average level with it at 292 shorter ones. So a barrier with a long O–O is probably too high, and its choice between two mechanisms with unlike O–O lengths is unreliable."}, {"for": ["H₂O₂, as an oxidant", "HO₂⁻, as an oxidant", "peracetic acid, as an oxidant"], "about": "The products' complex is the lowest oxidised form that was found, which may lie further steps beyond the last saddle."}], "members": [{"member": "water", "ωB97M-V": 149.4, "PBE0-D3(BJ)": 139.3, "r²SCAN-D4": 129.5, "LC-ωPBE-D3(BJ)": 147.3, "CCSD(T)": 164.2, "ωB97M-V in C-PCM": 157.6}, {"member": "OH⁻", "ωB97M-V": 75.6, "PBE0-D3(BJ)": 77.0, "r²SCAN-D4": 72.4, "LC-ωPBE-D3(BJ)": 83.2, "CCSD(T)": 83.6, "ωB97M-V in C-PCM": 76.6}, {"member": "HF", "ωB97M-V": 107.1, "PBE0-D3(BJ)": 104.7, "r²SCAN-D4": 95.6, "LC-ωPBE-D3(BJ)": 108.2, "CCSD(T)": 120.7, "ωB97M-V in C-PCM": 116.2}, {"member": "F⁻", "ωB97M-V": 100.9, "PBE0-D3(BJ)": 98.8, "r²SCAN-D4": 86.6, "LC-ωPBE-D3(BJ)": 111.8, "CCSD(T)": 111.5, "ωB97M-V in C-PCM": 97.2}, {"member": "HF₂⁻", "ωB97M-V": 93.5, "PBE0-D3(BJ)": 95.6, "r²SCAN-D4": 83.9, "LC-ωPBE-D3(BJ)": 98.8, "CCSD(T)": 103.7, "ωB97M-V in C-PCM": 99.6}, {"member": "H₂O₂, as an oxidant", "ωB97M-V": 147.8, "PBE0-D3(BJ)": 139.7, "LC-ωPBE-D3(BJ)": 166.1, "CCSD(T)": 152.3, "ωB97M-V in C-PCM": 151.3}, {"member": "HO₂⁻, as an oxidant", "ωB97M-V": 104.0, "PBE0-D3(BJ)": 91.0, "r²SCAN-D4": 61.3, "LC-ωPBE-D3(BJ)": 127.9, "CCSD(T)": 90.6, "ωB97M-V in C-PCM": 96.9}, {"member": "peracetic acid, as an oxidant", "ωB97M-V": 136.7, "PBE0-D3(BJ)": 106.9, "r²SCAN-D4": 72.8, "LC-ωPBE-D3(BJ)": 156.3, "ωB97M-V in C-PCM": 144.1}]}, {"quantity": "the free energy of the whole reaction with the neutral reagent, between separate molecules with no explicit water at 25 °C, in kJ/mol", "methods_and_checks": ["Each cluster is a free molecule, whose name gives the bond that breaks after a dash, or as atoms 1 and 2 of its SMILES, and one step's rate isn't a film's etch rate. The functionals' values are def2-TZVPD single points by PySCF 2.15.1, in SMD water unless another continuum is named, on B3LYP-D4's structures, which a learned potential proposed, and with B3LYP-D4's vibrations. Any CCSD(T) is Psi4 1.11's DLPNO, with MP2's correction to the basis limit and ωB97M-V's solvation. The separate reactants are the cluster alone, and the etchant with its waters, each at 1 mol/L but for water, which is pure.", "Against eight measured equilibria, ωB97M-V's net reactions are 28 kJ/mol (109%) too favourable for the four in which HF replaces a borate's OH, and 6 (47%) off on average for the rest.", {"for": ["HF"], "about": "Against the NBS tables (Wagman et al., J. Phys. Chem. Ref. Data 11, Suppl. 2, 1982), ωB97M-V in SMD hydrates a lone HF 14 kJ/mol (43%) too weakly, and a water 4 kJ/mol (16%) too strongly, which by itself makes the side with HF too high."}], "members": [{"member": "water", "ωB97M-V": -73.4, "PBE0-D3(BJ)": -65.4, "r²SCAN-D4": -77.6, "LC-ωPBE-D3(BJ)": -68.9, "CCSD(T)": -71.5, "ωB97M-V in C-PCM": -80.2}, {"member": "HF", "ωB97M-V": -113.7, "PBE0-D3(BJ)": -104.0, "r²SCAN-D4": -119.5, "LC-ωPBE-D3(BJ)": -108.5, "CCSD(T)": -111.3, "ωB97M-V in C-PCM": -117.6}, {"member": "H₂O₂, as an oxidant", "ωB97M-V": -430.9, "PBE0-D3(BJ)": -423.6, "r²SCAN-D4": -426.8, "LC-ωPBE-D3(BJ)": -430.9, "CCSD(T)": -441.8, "ωB97M-V in C-PCM": -427.7}, {"member": "peracetic acid, as an oxidant", "ωB97M-V": -434.2, "PBE0-D3(BJ)": -424.6, "r²SCAN-D4": -420.7, "LC-ωPBE-D3(BJ)": -435.3, "CCSD(T)": -442.4, "ωB97M-V in C-PCM": -429.1}], "agreement": {"margin": 4.0, "all methods": {"on_each_member's_sign": {"agree": 4, "disagree": 0}, "on_each_pair's_order": {"agree": 5, "disagree": 1}}, "PBE0-D3(BJ) against ωB97M-V": {"on_each_member's_sign": {"agree": 4, "disagree": 0}, "on_each_pair's_order": {"agree": 5, "disagree": 0, "too_close_to_tell": 1}, "mean_difference": 8.65, "mean_absolute_difference_as_percent_of_the_mean_size": 3.3, "mean_absolute_difference_in_changes_between_members_as_percent_of_their_mean_size": 0.6}, "r²SCAN-D4 against ωB97M-V": {"on_each_member's_sign": {"agree": 4, "disagree": 0}, "on_each_pair's_order": {"agree": 5, "disagree": 0, "too_close_to_tell": 1}, "mean_difference": 1.9, "mean_absolute_difference_as_percent_of_the_mean_size": 2.6, "mean_absolute_difference_in_changes_between_members_as_percent_of_their_mean_size": 4.7}, "LC-ωPBE-D3(BJ) against ωB97M-V": {"on_each_member's_sign": {"agree": 4, "disagree": 0}, "on_each_pair's_order": {"agree": 5, "disagree": 0, "too_close_to_tell": 1}, "mean_difference": 2.15, "mean_absolute_difference_as_percent_of_the_mean_size": 1.0, "mean_absolute_difference_in_changes_between_members_as_percent_of_their_mean_size": 1.7}, "CCSD(T) against ωB97M-V": {"on_each_member's_sign": {"agree": 4, "disagree": 0}, "on_each_pair's_order": {"agree": 5, "disagree": 0, "too_close_to_tell": 1}, "mean_difference": -3.7, "mean_absolute_difference_as_percent_of_the_mean_size": 2.2, "mean_absolute_difference_in_changes_between_members_as_percent_of_their_mean_size": 3.6}, "ωB97M-V in C-PCM against ωB97M-V": {"on_each_member's_sign": {"agree": 4, "disagree": 0}, "on_each_pair's_order": {"agree": 5, "disagree": 0, "too_close_to_tell": 1}, "mean_difference": -0.6, "mean_absolute_difference_as_percent_of_the_mean_size": 1.8, "mean_absolute_difference_in_changes_between_members_as_percent_of_their_mean_size": 3.1}}}]}